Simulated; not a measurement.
{"formula": "CaNb2O6", "space_group": "Pbam", "property": "elastic stiffness", "method": {"name": "r²SCAN, from the stresses under strains of about 1% with the atoms relaxed, at 0 K", "program": "dft", "known_error": "In our tests of r²SCAN on semiconductors and insulators without moments, the bulk modulus was typically 6% from the measured one (167 crystals), and the shear modulus 4%, mostly too high (57)."}, "notes": ["The constants are the independent ones, in Voigt's notation, with x along a and y in the plane of a and b.", "The first three moduli are a polycrystal's, as Hill's means of Reuss's and Voigt's bounds, and they give the sound speeds and the Debye temperature. The hydrostatic bulk modulus is a single crystal's, in the limit of zero pressure. The minimum conductivity is Cahill's estimate of what vibrations alone would carry in the same solid fully disordered, at high temperature, and isn't the crystal's.", "An elastically stable crystal can still have unstable vibrations.", "The remaining notes are on the crystal's structure and ground state.", "In a wide-gap oxide of Ti, V, Nb, Ta, Mo or W, the gap in r²SCAN is typically 0 to 15% below the measured edge of absorption, by our tests."], "structure": {"cell": {"a": 5.53, "b": 11.225, "c": 3.792}, "sites": [["Ca", "2a", 0, 0, 0], ["Nb", "4h", 0.0399, 0.3578, 0.5], ["O", "4g", 0.1126, 0.3764, 0], ["O", "4h", 0.1068, 0.7888, 0.5], ["O", "4h", 0.2322, 0.5375, 0.5]], "relaxed_in": "r²SCAN", "starting_structure": "a guess, made by putting other elements into another crystal's structure, and relaxing or resizing it with learned potentials"}, "values": {"bulk_modulus_GPa": 124, "shear_modulus_GPa": 60.3, "young_modulus_GPa": 156, "poisson_ratio": 0.29, "elastically_stable": true, "elastic_constants_GPa": {"C11": 194, "C12": 87.2, "C13": 103, "C22": 132, "C23": 81.1, "C33": 323, "C44": 53.3, "C55": 60.7, "C66": 79.1}, "density_g_per_cm3": 4.54, "hydrostatic_bulk_modulus_GPa": 115, "bulk_modulus_bounds_GPa": [115, 132], "shear_modulus_bounds_GPa": [56.8, 63.8], "universal_anisotropy_index": 0.78, "bulk_over_shear_modulus": 2.05, "young_moduli_along_x_y_z_GPa": [128, 88.5, 255], "linear_compressibilities_along_x_y_z_per_TPa": [2.11, 5.54, 1.03], "longitudinal_sound_speed_km_per_s": 6.71, "transverse_sound_speed_km_per_s": 3.64, "mean_sound_speed_km_per_s": 4.07, "debye_temperature_K": 514, "minimum_lattice_thermal_conductivity_W_per_m_K": 1.4}, "measured": ["Measured on CaNb2O6 (orthorhombic, Pbcn): density 4.78 g/cm³ (single crystal, X-ray density, X-ray diffraction).", "Measured on CaNb2O6 (Pbcn): density 4.72 g/cm³.", "Measured on CaNb2O6 (Pbcn): density 4.76 g/cm³ (from XRD lattice parameters)."], "ground_state": {"method": "r²SCAN", "program": "dft", "energy_above_hull_meV_per_atom": 61, "magnetic_order": "none"}, "notes_on_the_results": {"notes": ["The remaining notes are on the crystal's structure and ground state.", "The crystal lies 61 meV per atom above another structure of this formula, a measured one (COD 9000191) in space group Pbcn."]}, "run_times": {"this_property": ["r²SCAN relaxation in a fixed cell for the elastic constants, 7 runs (18 atoms, 80 k-points): from 10 s (5 steps) to 28 s (6 steps) on 16 vCPUs, summing to 97 s."]}}